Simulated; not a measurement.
{"formula": "AgBi(SeO4)2", "space_group": "I-4", "property": "spin–orbit splittings at the band edges", "method": {"name": "r²SCAN with spin–orbit coupling", "program": "dft", "known_error": "In our tests on 11 semiconductors with no atom heavier than tellurium, r²SCAN's split-off energies were typically 5% under the measured ones (in Carrier and Wei, arXiv:cond-mat/0403409), while its gaps are usually too narrow, and its spin splittings have had only one test against measurement (Sakano et al., arXiv:1205.3005)."}, "notes": ["The bands, and so the gap, were made self-consistent with spin–orbit coupling, with no atom moved.", "Coordinates of k are in the reciprocal axes of the conventional cell.", "The remaining notes are on the crystal's structure and ground state.", "r²SCAN puts Cu's and Ag's filled d levels too high, so such a compound's gap is typically 0.8 to 1.5 eV too narrow, and can close.", "With spin–orbit coupling a gap in r²SCAN is usually too narrow, so it needn't be nearer the real one than the gap without."], "values": {"r²SCAN_gap_without_the_coupling_eV": 2.4, "r²SCAN_gap_with_the_coupling_eV": 1.74, "valence_top_at": "near k = (0.07, 0.47, 0)", "conduction_bottom_at": "near k = (0.12, 0.53, 0.01)", "valence_spin_splitting_meV": 34, "conduction_spin_splitting_meV": 750}, "structure": {"cell": {"a": 5.12, "c": 11.748}, "sites": [["Ag", "2a", 0, 0, 0], ["Bi", "2c", 0, 0.5, 0.25], ["Se", "2b", 0, 0, 0.5], ["Se", "2d", 0, 0.5, 0.75], ["O", "8g", 0.1276, 0.2372, 0.4216], ["O", "8g", 0.1349, 0.7391, 0.8247]], "relaxed_in": "r²SCAN", "starting_structure": "a calculated one, made by putting other elements into a structure from the Materials Project or the Crystallography Open Database and relaxing it with the learned potential PET-OMat"}, "ground_state": {"method": "r²SCAN", "program": "dft", "energy_above_hull_meV_per_atom": 0, "magnetic_order": "none"}, "notes_on_the_results": {"notes": ["Without the coupling, neither edge is a threefold level that lies clear of the other bands, so no split-off energy is given.", "Spins at the valence edge: the band's two branches lie 34 meV apart. The edge is a valley away from the k-points at which time reversal makes them meet, so it has no linear coefficient. Of such points the band comes nearest to the edge at the zone-boundary point k = (0.5, 0, 0.5), 31 meV lower, near which its branches part by 2αk, with α of 0.19 eV Å roughly along [3 −2 0], 0.09 roughly along [3 3 1], and next to nothing at right angles to both.", "Spins at the conduction edge: the band's two branches lie 745 meV apart. The edge is a valley away from the k-points at which time reversal makes them meet, so it has no linear coefficient. Of such points the band comes nearest to the edge at the zone-boundary point k = (0, 0, 1), 227 meV higher, near which its branches part by 2αk, with α of 0.61 eV Å across [0 0 1] and next to nothing along it."]}, "run_times": {"this_property": ["r²SCAN+SOC single point with band energies (12 atoms, 75 k-points, with a search for the band edges over many further k-points): 29 s on 16 vCPUs (AMD EPYC)."]}}